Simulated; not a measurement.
{"formula": "In3VF6", "space_group": "Pnnm", "property": "magnetic ground state among collinear orders", "method": {"name": "r²SCAN+U (U = 1 eV on V)", "program": "dft", "known_error": "On oxides and halides with a U in our tests, it told rightly whether a magnet has a net moment or is an antiferromagnet in 158 of 184, missed measured ordered moments by 0.3 μB on average, and gave an order to 10 of 11 that really have none. Its competing phases and elements may have used one too. Put on one zero, their energies agreed within 0.13 meV per atom in nine of ten, but about one magnetic run in fifty ended in another state."}, "notes": ["The moments are spins alone, and a site's is that within a sphere whose radius is about 0.4 of its atom's shortest bond.", "In our tests on five chlorides and bromides, the gap in r²SCAN with a U was up to 1.5 eV too narrow. We have tested no fluoride, whose gap may be several eV too narrow."], "caution": "Some of these results are doubtful; see the notes after them.", "values": {"magnetic_order": "ferromagnetic", "kind_of_order_is_decided_in_this_method": false, "net_moment_μB_per_formula_unit": 2.0, "magnetisation_T": 0.13, "site_moments_μB": {"V": 1.53}, "list_of_orders": [{"order": "parallel spins", "energy_meV_per_magnetic_atom": 0}, {"order": "spins opposed in all of the V–V pairs at 5.55 Å and half at 6.40 Å", "energy_meV_per_magnetic_atom": 0.0}, {"order": "spins opposed in none of the V–V pairs at 5.55 Å and all at 6.40 Å", "energy_meV_per_magnetic_atom": 0.1}, {"order": "spins opposed in none of the V–V pairs at 5.55 Å and half at 6.40 Å", "energy_meV_per_magnetic_atom": 0.1}]}, "structure": {"cell": {"a": 7.612, "b": 8.654, "c": 5.552}, "sites": [["In", "2a", 0, 0, 0], ["In", "4g", 0.4181, 0.2738, 0], ["V", "2c", 0, 0.5, 0], ["F", "4g", 0.1205, 0.2953, 0], ["F", "8h", 0.1572, 0.5733, 0.2461]], "relaxed_in": "r²SCAN+U (U = 1 eV on V)", "starting_structure": "a calculated one from the Alexandria database"}, "ground_state": {"method": "r²SCAN+U", "program": "dft", "energy_above_hull_meV_per_atom": 34}, "notes_on_the_results": {"notes": ["By their coarse meshes of k-points, the list's energies can be several meV off.", "The lowest orders that were compared lie within 1 meV per magnetic atom of each other, so in this method the crystal would order only below about 10 K, if at all, unless other pairs of spins couple more strongly.", "The crystal's relaxation began in space group P2_1/c with 20 atoms in the primitive cell, and ended within 0.03 Å of the higher symmetry of space group Pnnm.", "The magnetic order is undecided, since the lowest states are too close to rank with confidence. One of them has opposed spins and no net moment, and the values are for another.", "This is the lowest state found from five collinear starts. The list's distances and energies, per V, are from rougher runs with fewer k-points, on the structure relaxed from parallel spins. In the rougher runs, an opposed order at 0.0 meV per V has a gap in r²SCAN+U that is 0.05 eV wider than parallel spins'. The list leaves out the state without moments, which lies at +2054.", "The electrons with a U may settle in several states, and this is the lowest that a search found in this cell."]}}